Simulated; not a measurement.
{"formula": "CsNa2Si17", "space_group": "Fd-3m", "property": "optical response and colour of a metal", "method": {"name": "r²SCAN", "program": "dft", "known_error": "In our tests on 21 metals, its reflectance near 633 nm missed the measured one by 4 percentage points in the median, but by 19 to 28 in copper, TiN and AuAl₂, and in an earlier test by 38 in VN."}, "notes": ["The spectrum is that of independent particles, without local fields or spin–orbit coupling. The free electrons' damping isn't calculated, but taken as 0.1 eV. The transitions between bands are smeared by 0.1 eV, and their lifetimes, which would smooth peaks and dips, are left out.", "A reflectance is a flat surface's at normal incidence, and the colour is that of its mirror reflection in daylight. They and ε are means over polarisations. The film is free-standing and has that mean ε, and the sunlight is AM1.5G. The sphere is far smaller than the wavelength, and a value for a range is a mean over photon energy.", "The lowest plasmon is taken as the first energy at which ε₁ rises through zero with an ε₂ under 2, or under 5 if that zero is sharp. The strongest peak of energy loss can lie far higher. Over 8 eV ε₁ often grazes zero, so the plasmon can be many eV wide, and another zero could have counted. Its energy hasn't been tested against measurement."], "structure": {"origin_choice": 2, "cell": {"a": 14.773}, "sites": [["Cs", "8a", 0.125, 0.125, 0.125], ["Na", "16d", 0.5, 0.5, 0.5], ["Si", "8b", 0.375, 0.375, 0.375], ["Si", "32e", 0.2828, 0.2828, 0.2828], ["Si", "96g", 0.0677, 0.0677, 0.87]], "relaxed_in": "r²SCAN", "starting_structure": "a measured one from the Crystallography Open Database"}, "values": {"unscreened_plasma_energy_of_free_electrons_eV": 2.11, "lowest_plasmon_eV": 15.21, "interband_onset_eV": null, "reflectance_percent": {"450 nm": 37, "550 nm": 30, "633 nm": 23, "650 nm": 22}, "permittivity_at_633_nm": {"ε1": 7.8, "ε2": 1.6}, "interband_ε2": {"0.5 eV": 53, "0.75 eV": 22, "1 eV": 10, "1.25 eV": 3.8, "1.5 eV": 3.0, "2 eV": 1.5, "3 eV": 8.5, "5 eV": 14}, "colour_CIELAB": {"L*": 61, "a*": -3, "b*": -11, "C*": 11}, "sunlight_absorbed_by_an_opaque_piece_percent": 62, "daylight_through_a_10_nm_film_percent": 64, "absorption_of_a_small_sphere_in_water_um2_per_um3": {"400 to 700 nm": 3.3, "700 to 1350 nm": 14}, "mean_interband_ε2_from_800_to_2500_nm": 14}, "ground_state": {"method": "r²SCAN", "program": "dft", "energy_above_hull_meV_per_atom": 0, "magnetic_order": "none"}, "notes_on_the_results": {"notes": ["The mean ε₁ first rises through zero at 1.35 eV, but with an ε₂ of 3.7 that is too damped to count as a plasmon. With such a loss a zero counts only if its width is under a fifth of its energy, and this one's width is 0.38 eV. The lowest zero that is sharp, or has little loss, is the plasmon at 15.21 eV.", "Up to 8 eV, the mean ε₂ of the transitions between bands has a local peak of 29 at 4.2 eV. It is already over 1 at 0.3 eV, the lowest energy that is looked at, so no onset is given. A clear window, in which it stays under 1 just above the plasmon, is looked for only where the plasmon lies under 5 eV.", "Between 0.5 and 5 eV, a small sphere of it in water absorbs with its most prominent peak at 1.23 eV, where its cross-section for each volume is 31 μm² per μm³ and ε is −2.9 + 4.2i. The sphere's plasmon needs ε₁ near −3.5 and a small ε₂.", "The remaining notes are on the crystal's structure and ground state.", "The ground state's Fermi level lies about 0.9 eV above a gap of about 1.0 eV, with 6 electrons between them for every 40 atoms."]}, "run_times": {"this_property": ["r²SCAN single point with independent-particle optics (40 atoms, 5×5×5 k-mesh, 229 empty bands): 25 min on 16 vCPUs (AMD EPYC)."]}}